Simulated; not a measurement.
{"material": "amorphous SiO₂/largely crystalline HfO₂ with an oxide layer of 50% Gd and 50% Ge", "family": "dipole layers between amorphous silica and largely crystalline hafnia", "design": {"dopant": "Ge", "codopant": "Gd", "share": 50}, "added_cations_1e14_per_cm2": {"Gd": 3.63, "Ge": 3.63}, "method": "Learned potentials made this structure. NEP89 quenched the two films, and PET-MAD relaxed them, and then, with every mass set to 25 u, melted the middle of the stack at 5000 K, held it at 3200 K for 4.5 ps, cooled it to 1400 K in 9 ps and then to 100 K, and relaxed it. r²SCAN in VASP at 420 eV (PAW, Γ point, dipole correction) then relaxed it for up to 12 steps, towards 0.12 eV/Å. Atoms tagged 0 stayed where the potentials put them, and those tagged 2 moved as one body. A threshold shift is the vacuum step of a blank, which is the same stack with a layer of HfO₂, less this stack's. The learned potential is poor for open 4f shells, so it melted Y in place of Gd, and only the DFT relaxation tells the two apart. There Gd is trivalent, with its 4f electrons held in the core, so their levels are left out of the gap. Our DFT code has no PAW file of Eu, Gd or Yb with 4f in the core, so VASP calculated these cells. The undoped ones are our DFT code's.", "check_against_measurements": "This method missed its check: for six elements, differences between mean shifts were 0.32 V off, where 0.25 was allowed and predicting no change gives 0.44. That supports a large change's direction, and not its size. The other quantities are unchecked. Measured with Gd alone, in other stacks: about −0.35 V from a cap of unknown dose, though +0.11 V without the gate's silicon overlayer (Caraveo-Frescas et al., Applied Physics Letters, 2012). No measured shift was compared for Ge.", "limits": "There is no silicon channel, gate metal or fixed charge, and the layer was put at the interface by hand. The potentials have no explicit long-range electrostatics. PET-MAD's energies favour large dipoles more than r²SCAN's do, so it probably exaggerates differences between layers. The slab's free faces can set its gap. The melt's height is fixed by an assumed volume for each oxide, which the added thickness mostly repeats.", "note": "This is one small glass. Its step scatters from glass to glass by 0.6 to 1.2 V, depending on the layer, so only the mean of many is a prediction. A state's shares are of its weight inside VASP's PAW spheres, and another division would give other shares.", "zero_of_the_shifts": "The blank only adds HfO₂ to HfO₂, which should shift nothing, yet its vacuum step lies 0.26 ± 0.05 V from that of the stack with no layer, for an unknown cause. So the zero of these shifts is unsure by about that much, and those from the blank were mostly more negative than the measured ones.", "threshold_shift_of_all_cells_V": {"mean": -0.28, "standard_error": 0.069, "cells": 125, "mean_from_the_stack_with_no_layer": -0.024}, "r2SCAN": {"vacuum_step_hafnia_less_silica_eV": -1.239, "slab_gap_eV": 3.67, "highest_filled_state_shares": {"Si": 0.01, "O": 0.98, "Hf": 0.01, "Ge": 0.0, "Gd": 0.01}, "lowest_empty_state_shares": {"Si": 0.0, "O": 0.39, "Hf": 0.22, "Ge": 0.36, "Gd": 0.03}, "threshold_shift_V": -0.782, "largest_force_left_eV_per_angstrom": 0.131, "dopants": {"Gd": {"effective_coordination_number": 5.41, "oxygen_bond_angstrom": 2.311, "share_of_its_oxygens_on_Si": 0.47, "share_of_its_oxygens_on_Hf": 0.53}, "Ge": {"effective_coordination_number": 4.66, "oxygen_bond_angstrom": 1.829, "share_of_its_oxygens_on_Si": 0.0, "share_of_its_oxygens_on_Hf": 0.89}}, "Si_O_Si_bridges": 44, "oxygens_on_one_Si": 8, "O_O_bonds": 0}, "structure_from_the_learned_potentials": {"cell_angstrom": [10.5, 10.5, 29.0], "elements": "Si O Si O Si O Si Si O O O Si O Si O O O Si O O O O Si O Si O O O O Si O O O O O O Si Si Si Si Si O O O O O Si O O O O O O O O O Si O O O Si Si O O O Si O Si O O Si Si O O Hf Hf O O Hf O Hf O O O O Hf Hf O Hf O Hf O O Hf O O O O O Hf O Hf O O O O Hf O O O O Hf O O Hf O O Hf Hf O O Hf O Hf Hf O Hf O O O Hf O O O Hf O O O O O O Hf Hf O O Ge O O O O Ge Gd O O O Gd O O O Gd Gd O O Ge Ge O", "tags": "0101000011111101111111011001100100101110100001111000001000010100110100101212211221211221122211122111212111112212111122111222121212212212221212221111111111111111111111", "positions_angstrom": [[3.743, 9.258, 7.181], [2.961, 4.532, 9.769], [0.996, 9.025, 6.339], [1.565, 3.973, 14.003], [5.669, 6.847, 7.347], [3.729, 0.395, 7.394], [1.188, 6.043, 6.02], [9.689, 3.949, 5.788], [8.032, 9.44, 12.564], [8.298, 0.042, 14.878], [9.979, 3.735, 12.336], [8.734, 1.136, 9.261], [10.22, 8.465, 11.866], [0.494, 4.77, 13.069], [6.398, 7.084, 8.772], [5.585, 5.484, 12.821], [7.448, 3.543, 15.252], [6.268, 4.602, 11.636], [0.368, 4.768, 9.834], [8.922, 10.285, 10.136], [6.087, 0.552, 13.323], [1.67, 5.352, 11.961], [3.985, 4.706, 6.141], [7.659, 6.885, 14.687], [1.976, 0.158, 14.06], [5.349, 4.508, 5.215], [6.988, 3.467, 7.049], [8.868, 2.393, 10.3], [9.592, 1.252, 20.299], [10.188, 5.199, 8.454], [9.614, 4.097, 7.416], [1.015, 9.418, 14.335], [8.946, 6.193, 8.738], [3.477, 3.138, 6.38], [1.686, 7.118, 9.935], [4.702, 2.614, 8.461], [1.736, 5.515, 10.312], [8.909, 9.043, 11.21], [3.932, 3.168, 9.852], [4.295, 1.884, 7.077], [8.732, 2.806, 11.876], [2.595, 9.152, 6.032], [4.532, 5.652, 7.392], [8.241, 4.316, 5.083], [0.747, 9.041, 7.95], [3.056, 1.909, 10.429], [4.779, 10.064, 13.134], [8.022, 7.887, 10.525], [10.228, 5.901, 13.92], [8.18, 1.117, 6.045], [0.695, 7.567, 5.673], [9.844, 1.242, 8.054], [0.072, 10.287, 5.851], [0.232, 5.026, 5.202], [1.844, 9.919, 10.252], [2.716, 5.594, 5.616], [6.854, 4.629, 5.898], [5.634, 1.477, 6.264], [7.288, 1.22, 8.456], [7.339, 3.556, 12.198], [9.772, 1.103, 6.403], [7.693, 0.292, 13.406], [5.046, 8.304, 6.844], [3.22, 8.6, 8.574], [7.084, 5.409, 10.518], [7.663, 6.63, 9.638], [6.85, 6.189, 6.407], [1.763, 8.639, 9.244], [0.929, 5.877, 7.631], [10.278, 2.436, 5.604], [2.706, 0.462, 11.181], [7.044, 1.832, 6.96], [1.662, 1.31, 20.124], [3.082, 3.046, 21.904], [1.444, 3.079, 15.934], [1.833, 6.538, 23.491], [5.936, 4.793, 23.914], [9.04, 8.313, 19.945], [2.766, 10.035, 19.76], [0.686, 4.789, 23.917], [1.834, 3.04, 23.49], [2.333, 7.83, 16.652], [8.331, 3.04, 21.905], [4.235, 1.276, 20.247], [9.951, 3.108, 18.69], [9.745, 8.288, 22.386], [7.083, 3.041, 23.491], [5.327, 7.966, 16.281], [2.903, 2.925, 19.729], [0.689, 8.289, 23.911], [4.496, 8.292, 22.386], [5.61, 10.042, 22.101], [4.178, 4.832, 20.235], [5.548, 1.275, 18.525], [6.69, 9.789, 18.497], [0.688, 1.291, 23.914], [8.33, 6.544, 21.904], [4.122, 10.166, 18.242], [4.394, 3.167, 14.74], [5.729, 7.11, 14.535], [3.129, 4.794, 23.863], [8.169, 6.433, 19.732], [0.359, 6.537, 22.101], [3.931, 6.373, 18.106], [1.751, 8.283, 19.761], [0.9, 6.404, 18.572], [8.295, 10.229, 19.665], [6.486, 6.815, 18.758], [0.361, 3.041, 22.1], [3.08, 10.04, 21.903], [7.01, 1.315, 20.007], [9.746, 4.789, 22.388], [1.66, 4.552, 19.804], [7.011, 4.747, 20.149], [0.712, 8.238, 17.643], [6.945, 3.118, 18.262], [8.38, 1.294, 23.862], [1.832, 10.039, 23.488], [5.242, 8.377, 18.185], [1.09, 10.19, 18.326], [3.591, 10.344, 14.195], [9.746, 1.291, 22.387], [5.938, 1.291, 23.916], [7.082, 6.542, 23.49], [8.171, 3.049, 19.82], [3.13, 8.291, 23.861], [2.704, 6.499, 19.818], [3.13, 1.292, 23.856], [4.248, 8.217, 20.134], [8.377, 4.792, 23.859], [4.496, 4.792, 22.387], [9.549, 4.909, 20.35], [8.381, 8.291, 23.863], [8.33, 10.042, 21.905], [5.571, 4.765, 18.651], [5.609, 3.041, 22.102], [3.08, 6.541, 21.904], [5.938, 8.294, 23.913], [5.601, 4.848, 16.622], [0.357, 10.04, 22.101], [4.379, 3.022, 18.366], [4.498, 1.291, 22.385], [7.084, 10.041, 23.492], [5.609, 6.543, 22.099], [6.006, 1.628, 16.514], [3.113, 6.276, 16.449], [9.902, 7.697, 16.335], [8.616, 1.471, 12.769], [3.829, 6.157, 14.836], [9.033, 5.541, 18.051], [5.778, 3.279, 15.782], [8.391, 1.763, 16.213], [2.139, 4.86, 16.626], [1.682, 2.37, 17.903], [1.841, 0.773, 12.511], [8.858, 5.418, 15.744], [4.135, 10.316, 11.641], [9.235, 0.653, 18.0], [1.615, 1.331, 15.106], [9.745, 8.292, 14.076], [3.626, 4.509, 13.348], [10.023, 3.356, 15.964], [5.311, 8.55, 13.308], [0.093, 4.821, 18.866], [0.367, 1.345, 18.762], [4.984, 3.698, 11.029]]}, "structure_after_r2SCAN": {"cell_angstrom": [10.5, 10.5, 29.0], "elements": "Si O Si O Si O Si Si O O O Si O Si O O O Si O O O O Si O Si O O O O Si O O O O O O Si Si Si Si Si O O O O O Si O O O O O O O O O Si O O O Si Si O O O Si O Si O O Si Si O O Hf Hf O O Hf O Hf O O O O Hf Hf O Hf O Hf O O Hf O O O O O Hf O Hf O O O O Hf O O O O Hf O O Hf O O Hf Hf O O Hf O Hf Hf O Hf O O O Hf O O O Hf O O O O O O Hf Hf O O Ge O O O O Ge Gd O O O Gd O O O Gd Gd O O Ge Ge O", "tags": "0101000011111101111111011001100100101110100001111000001000010100110100101212211221211221122211122111212111112212111122111222121212212212221212221111111111111111111111", "positions_angstrom": [[3.743, 9.258, 7.181], [3.003, 4.528, 9.728], [0.996, 9.025, 6.339], [1.659, 3.819, 13.858], [5.669, 6.847, 7.347], [3.729, 0.395, 7.394], [1.188, 6.043, 6.02], [9.689, 3.949, 5.788], [8.187, 9.397, 12.514], [8.352, -0.082, 14.857], [10.04, 3.668, 12.259], [8.732, 1.049, 9.237], [10.299, 8.363, 11.646], [0.589, 4.67, 12.981], [6.398, 7.084, 8.772], [5.716, 5.441, 12.652], [7.537, 3.428, 15.08], [6.35, 4.485, 11.513], [0.394, 4.741, 9.808], [8.852, 10.126, 9.999], [6.199, 0.48, 13.196], [1.722, 5.3, 11.891], [3.985, 4.706, 6.141], [7.747, 6.814, 14.459], [2.11, 0.046, 13.998], [5.349, 4.508, 5.215], [6.988, 3.467, 7.049], [8.935, 2.241, 10.316], [9.708, 1.008, 20.08], [10.188, 5.199, 8.454], [9.614, 4.097, 7.416], [1.138, 9.309, 14.238], [8.946, 6.193, 8.738], [3.477, 3.138, 6.38], [1.718, 7.095, 9.897], [4.702, 2.614, 8.461], [1.765, 5.501, 10.26], [8.925, 8.926, 11.115], [3.931, 3.147, 9.823], [4.295, 1.884, 7.077], [8.807, 2.706, 11.865], [2.595, 9.152, 6.032], [4.532, 5.652, 7.392], [8.241, 4.316, 5.083], [0.747, 9.041, 7.95], [3.028, 1.92, 10.403], [4.892, 10.002, 12.98], [7.95, 7.722, 10.648], [10.339, 5.817, 13.807], [8.18, 1.117, 6.045], [0.695, 7.567, 5.673], [9.844, 1.242, 8.054], [0.072, 10.287, 5.851], [0.232, 5.026, 5.202], [1.857, 9.924, 10.225], [2.716, 5.594, 5.616], [6.854, 4.629, 5.898], [5.634, 1.477, 6.264], [7.288, 1.22, 8.456], [7.394, 3.443, 12.109], [9.772, 1.103, 6.403], [7.794, 0.21, 13.385], [5.046, 8.304, 6.844], [3.22, 8.6, 8.574], [7.106, 5.207, 10.31], [7.644, 6.559, 9.62], [6.85, 6.189, 6.407], [1.76, 8.63, 9.242], [0.929, 5.877, 7.631], [10.278, 2.436, 5.604], [2.754, 0.448, 11.128], [7.044, 1.832, 6.96], [1.803, 1.054, 19.928], [3.186, 2.801, 21.66], [1.608, 2.975, 15.796], [1.937, 6.293, 23.246], [6.04, 4.547, 23.67], [9.157, 8.071, 19.77], [2.919, 9.781, 19.532], [0.79, 4.544, 23.673], [1.938, 2.795, 23.246], [2.502, 7.552, 16.424], [8.435, 2.794, 21.66], [4.351, 0.999, 20.01], [10.058, 2.855, 18.459], [9.849, 8.043, 22.142], [7.187, 2.796, 23.247], [5.346, 7.6, 16.085], [3.031, 2.676, 19.51], [0.793, 8.044, 23.666], [4.6, 8.047, 22.142], [5.714, 9.797, 21.857], [4.289, 4.585, 20.014], [5.649, 0.982, 18.277], [6.826, 9.503, 18.281], [0.792, 1.046, 23.669], [8.434, 6.298, 21.66], [4.274, 9.906, 18.008], [4.547, 2.95, 14.446], [5.835, 6.984, 14.224], [3.233, 4.549, 23.618], [8.283, 6.2, 19.528], [0.463, 6.292, 21.857], [4.1, 6.161, 17.969], [1.912, 8.013, 19.483], [1.053, 6.129, 18.307], [8.424, 9.977, 19.423], [6.624, 6.572, 18.537], [0.465, 2.796, 21.856], [3.184, 9.795, 21.658], [7.143, 1.09, 19.694], [9.85, 4.543, 22.143], [1.776, 4.298, 19.593], [7.129, 4.497, 19.928], [0.916, 7.997, 17.416], [7.171, 2.96, 17.964], [8.484, 1.049, 23.618], [1.936, 9.794, 23.243], [5.372, 8.109, 17.988], [1.299, 9.949, 18.093], [3.719, 10.205, 14.072], [9.85, 1.046, 22.142], [6.042, 1.045, 23.672], [7.186, 6.296, 23.245], [8.293, 2.817, 19.582], [3.234, 8.046, 23.617], [2.808, 6.214, 19.587], [3.234, 1.047, 23.611], [4.389, 8.015, 19.921], [8.481, 4.547, 23.615], [4.6, 4.547, 22.143], [9.661, 4.662, 20.13], [8.485, 8.046, 23.618], [8.434, 9.797, 21.661], [5.696, 4.53, 18.454], [5.713, 2.796, 21.858], [3.184, 6.296, 21.66], [6.042, 8.048, 23.669], [5.574, 4.621, 16.434], [0.461, 9.794, 21.856], [4.565, 2.761, 18.214], [4.602, 1.046, 22.141], [7.188, 9.796, 23.247], [5.713, 6.298, 21.855], [6.089, 1.439, 16.316], [3.47, 6.087, 16.221], [10.023, 7.489, 16.178], [8.727, 1.427, 12.831], [3.978, 5.993, 14.522], [9.145, 5.335, 17.877], [5.868, 3.079, 15.565], [8.57, 1.721, 16.137], [2.531, 4.624, 16.402], [1.82, 2.178, 17.738], [1.938, 0.731, 12.488], [8.935, 5.326, 15.59], [4.217, 10.329, 11.511], [9.416, 0.358, 17.802], [1.789, 1.199, 15.066], [9.853, 8.174, 13.946], [3.721, 4.319, 13.106], [10.199, 3.324, 15.809], [5.435, 8.487, 13.077], [0.201, 4.577, 18.653], [0.521, 1.08, 18.57], [5.01, 3.614, 10.992]]}, "run_times": ["melt and quench of 2 cells with the learned potential PET-MAD, 64 runs (166 atoms): 2,104 to 4,694 s each on 4 vCPUs (AMD EPYC, Intel Xeon).", "r²SCAN relaxation in VASP, 128 runs (166 atoms): 551 to 18,823 s each on 16 vCPUs (AMD EPYC, Intel Xeon).", "HSE06 single point in VASP, 4 runs (166 atoms): 1,430 to 2,333 s each on 16 vCPUs (AMD EPYC, Intel Xeon)."]}